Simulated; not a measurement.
{"formula": "La3AsS2", "space_group": "Immm", "property": "relaxed structure and formation energy", "method": {"name": "r²SCAN+rVV10", "program": "dft", "known_error": "On compounds with a large volume per atom in our tests, it missed measured formation enthalpies by 0.06 eV per atom and volumes by 1.7% on average. Its competing phases and elements may have used one too. Put on one zero, their energies agreed within 0.13 meV per atom in nine of ten, but about one magnetic run in fifty ended in another state."}, "notes": ["A learned potential took the relaxation's first steps, and DFT finished it. No distortion of lower symmetry was looked for, except any that an order of spins or orbitals brings, so the crystal may be unstable against one.", "The hull is built from a list of measured and predicted phases of these elements, in the same method. Most of those were relaxed by a learned potential and then loosely by DFT, which in a few left the potential's cell as it was.", "The states at the Fermi level are averaged over about 0.1 eV.", "A label such as La1 counts that element's sites, in the structure's order.", "The formation energy is relative to double hcp La, grey As and orthorhombic S₈.", "Our list of phases has no other structure of this formula, so none was compared."], "values": {"formation_energy_eV_per_atom": -2.275, "energy_above_hull_meV_per_atom": 0, "cohesive_energy_eV_per_atom": 5.93, "band_gap_eV": 0.0, "states_at_fermi_level_per_eV_per_atom": 0.43, "unenhanced_sommerfeld_coefficient_mJ_per_K2_per_mol_of_atoms": 1.01, "density_g_per_cm3": 5.77, "volume_Å3_per_atom": 26.64, "magnetic_order": "none", "dimensions_of_bonding": 3, "is_polar": false, "nearest_neighbours_Å": {"La–S": 2.98, "La–As": 2.99}, "neighbours": {"La1": "4 S at 2.98 Å and 2 As at 2.99 Å [LaS₄As₂ octahedron]", "La2": "4 S (2 at 2.98 and 2 at 2.99 Å) and 2 As at 3.00 Å [LaS₄As₂ octahedron]", "As": "6 La (2 at 2.99 and 4 at 3.00 Å)", "S": "6 La (4 at 2.98 and 2 at 2.99 Å)"}, "lowest_mixture_of_other_formulas": [{"formula": "La2AsS", "space_group": "R-3m", "share_of_atoms": 0.667, "formation_energy_eV_per_atom": -2.176, "structure_is_by_analogy": true}, {"formula": "LaS", "space_group": "Fm-3m", "share_of_atoms": 0.333, "formation_energy_eV_per_atom": -2.466, "structure_is_from": "the Materials Project"}], "energy_above_that_mixture_meV_per_atom": -2}, "structure": {"cell": {"a": 4.231, "b": 5.976, "c": 12.645}, "sites": [["La", "2a", 0, 0, 0], ["La", "4i", 0, 0, 0.3315], ["As", "2d", 0.5, 0, 0.5], ["S", "4j", 0.5, 0, 0.1655]], "relaxed_in": "r²SCAN+rVV10", "before_relaxation": {"source": "a calculated one from the Alexandria database", "space_group": "Immm", "cell": {"a": 4.236, "b": 5.985, "c": 12.708}, "sites": [["La", "2a", 0, 0, 0], ["La", "4i", 0, 0, 0.331], ["As", "2d", 0.5, 0, 0.5], ["S", "4j", 0.5, 0, 0.1656]]}}, "notes_on_the_results": {"notes": ["Through its 2 As and 4 S, each La shares edges with 12 La, and corners with 6 La (La–S/As–La 179 to 180°).", "The relaxed crystal is itself among the listed phases, one from Alexandria.", "No lower state came from starting with parallel spins."]}, "run_times": {"relaxation_and_ground_state": ["The learned potential PET-MAD, first guess at the structure, which DFT may not use (6 atoms): 12 s on 4 vCPUs (AMD EPYC).", "r²SCAN+rVV10 single point, 5 runs (6 atoms): from 12 s (192 k-points, light settings) to 20 s (540 k-points) on 4 vCPUs (AMD EPYC), summing to 73 s.", "r²SCAN+rVV10 relaxation, 2 runs (6 atoms, 4 steps): 7 s (243 k-points) and 11 s (540 k-points) on 16 vCPUs (AMD EPYC).", "r²SCAN+rVV10 single point with band energies (6 atoms, 320 k-points, bands at 233 k-points): 11 s on 16 vCPUs (AMD EPYC).", "Together these used 13 vCPU-minutes."]}}